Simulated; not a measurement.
{"formula": "Cs2LiCrH6", "space_group": "P-3m1", "property": "band gap", "method": {"name": "HSE06, without phonons or spin–orbit coupling", "program": "dft", "known_error": "In our tests on 44 magnetic insulators of 3d metals, HSE06 missed the measured gap, mostly an edge of absorption, by 0.7 eV on average, and was usually too wide."}, "notes": ["Whether the gap is direct is judged in the zone of the magnetic cell, which is twice as large as the crystal's primitive cell and folds its bands.", "HSE06 can open a false gap in a magnetic chalcogenide, pnictide or intermetallic compound of V, Cr, Fe, Co or Ni that is really a metal, or make a real gap far too wide: in one of our tests three times the measured one.", "Excitations within a partly filled d shell can absorb light far below this gap.", "The remaining notes are on the crystal's structure and ground state.", "r²SCAN can choose the wrong magnetic order, or give one to a crystal that really has none."], "structure": {"cell": {"a": 6.257, "c": 5.012}, "sites": [["Cs", "2d", "1/3", "2/3", 0.2352], ["Li", "1a", 0, 0, 0], ["Cr", "1b", 0, 0, 0.5], ["H", "6i", 0.1274, 0.8726, 0.7139]], "relaxed_in": "r²SCAN", "starting_structure": "a guess, made by putting other elements into another crystal's structure, and relaxing or resizing it with learned potentials"}, "values": {"band_gap_eV": 4.79, "gap_type": "indirect, but nearly direct", "least_direct_gap_eV": 4.8}, "ground_state": {"method": "r²SCAN", "program": "dft", "energy_above_hull_meV_per_atom": 0, "band_gap_eV": 3.34, "magnetic_order": "antiferromagnetic"}, "run_times": {"this_property": ["HSE06 single point with band energies (20 atoms, 18 k-points, bands at 6 k-points, spin-polarised): 34 s on 16 vCPUs (AMD EPYC)."]}}